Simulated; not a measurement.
{"kind": "a ferroelectric domain wall in a random alloy", "material": "Zn₀.₉₁₇Ca₀.₀₈₃O", "phase": "wurtzite (P6₃mc), whose non-polar parent has flat hexagonal layers. That phase is assumed, and needn't be the stable one, nor switch in practice", "condition": "on its own relaxed lattice", "wall": "180° wall on (10-10), the zigzag inversion boundary IDB*", "method": "Plane-wave PAW DFT at 0 K, with no applied field and no zero-point energy, in our DFT code, whose builds are named with the runs below. The main method is r²SCAN+rVV10, on whose forces the structures were relaxed. The periodic cell has 216 sites and two walls, and is 25 Å long. It holds one random arrangement (number 1), with the guests spread evenly over the planes, and its lattice is the single domain's, relaxed in the host's shape. The wall's energy is the mean of four walls, from two cells in which the domains have changed places, so that the alloy's local preference for either domain cancels. One wall was then put at four places, 2.8 Å apart, which climbing elastic bands join, with the wall held flat, so that all the rows of atoms in one plane reverse together. A wall that moves row by row meets lower barriers. The learned potential PET-MAD proposed starts and steps. It relaxed 6 shaken copies of each single domain, 11 of each place of the wall and several starting paths for each band, and DFT tried the lowest. A copy of a single domain in which a row had reversed wasn't counted, though in a rich alloy one can be lower. The values in r²SCAN, PBEsol, LDA and HSE06 are single points on the main method's structures, stretched as each one's lattice of the pure host is, which tend to agree better than separate relaxations would. In a rich alloy the pure host's stretch leaves the other methods under stress. VASP 6.6.1 repeated the main method's points, with its own PAW potentials at 600 eV, and a roughly converged run put another spin state of one structure 2.1 eV higher. Our DFT code's energies are on a shifted 2×2×1 k-mesh, at a cutoff of 540 eV (510 in HSE06). Its search for lower electronic states was on for each of those points, which were closed shells, without spin.", "numerical_checks": "One arrangement in a small cell is only a sample. Along one series of AlScN the wall's energy strayed from a smooth trend by up to about 20%. Barriers hold only for the cell that is named, since in AlN eight lone defects' effects on one changed by 100% of their mean size, on average, in a cell of twice the area.", "series": ["The 180° wall on (10-10), the zigzag inversion boundary IDB*, in ZnO alloyed with Ca, in arrangement 1, changing the share of its Zn that is replaced", "The 180° wall on (10-10), the zigzag inversion boundary IDB*, in ZnO with about 8% of its Zn replaced, in arrangement 1, changing the guests"], "lab_check": "No measured barrier or binding energy was found, nor any directly measured wall energy, so those are unchecked. The main method met five of six marks on walls' structure and gap, which were set beforehand. At GaN's (10-10) wall one domain's Ga layers lie 7.5 pm along c from the other's N layers, against a measured 8 ± 1 (7% less), and the wall expands by 4.7 pm, against 0 ± 4, which is the miss (1.7% of the planes' spacing; Labat et al., doi:10.1021/acsnano.5b03857). That plane is lower than (11-20), as is seen. The gap there is unchanged within 0.4%, where luminescence suggests a fall of 0.55% (arXiv:1607.04036). That met its mark only barely, so small changes of a gap shouldn't be trusted. In GaN with 31% Sc, the steps between facing columns are 2% larger for the metals, and 15% smaller for N, than those imaged in a film that its authors modelled at that share (arXiv:2312.08645).", "wall_energy_mJ_per_m2": {"r²SCAN+rVV10": 146, "r²SCAN": 132, "PBEsol": 129, "LDA": 150, "HSE06": 116, "r²SCAN+rVV10 in VASP": 149}, "mean_barrier_of_the_three_steps_in_both_directions_mJ_per_m2": {"r²SCAN+rVV10": 229, "r²SCAN": 225, "PBEsol": 220, "LDA": 244, "HSE06": 225, "r²SCAN+rVV10 in VASP": 231}, "agreement": "The methods agree on the sign of the wall's energy, and span 23% of the largest value. The methods agree on the sign of the mean barrier to one step of the wall, and span 10% of the largest value.", "frame": "The wall lies in the xy plane, with the domain A above it and B below, and a step moves it upwards, so that B grows. From the non-polar parent, A's cations are shifted against its anions towards +x, and B's towards −x, and at a 90° wall both towards +z as well. A row is a line of atoms along x.", "steps": [{"band": 1, "cations_in_the_rows_that_reverse": {"Zn": 11, "Ca": 1}, "barrier_upwards_and_downwards_eV": {"r²SCAN+rVV10": [1.293, 1.608], "r²SCAN": [1.293, 1.594], "PBEsol": [1.28, 1.552], "LDA": [1.368, 1.67], "HSE06": [1.326, 1.601], "r²SCAN+rVV10 in VASP": [1.311, 1.623]}}, {"band": 2, "cations_in_the_rows_that_reverse": {"Zn": 11, "Ca": 1}, "barrier_upwards_and_downwards_eV": {"r²SCAN+rVV10": [1.417, 1.445], "r²SCAN": [1.398, 1.424], "PBEsol": [1.371, 1.392], "LDA": [1.484, 1.51], "HSE06": [1.401, 1.422], "r²SCAN+rVV10 in VASP": [1.431, 1.457]}}, {"band": 3, "cations_in_the_rows_that_reverse": {"Zn": 11, "Ca": 1}, "barrier_upwards_and_downwards_eV": {"r²SCAN+rVV10": [1.555, 1.464], "r²SCAN": [1.533, 1.443], "PBEsol": [1.486, 1.407], "LDA": [1.614, 1.531], "HSE06": [1.53, 1.445], "r²SCAN+rVV10 in VASP": [1.565, 1.476]}}], "in_r²SCAN+rVV10": {"lattice_Å": {"a": 3.269, "c": 5.218}, "shift_between_the_domains_as_a_share_of_the_pure_host's": 0.981, "wall's_area_in_the_cell_Å2": 102.3, "pure_host's_wall_energy_mJ_per_m2": 185, "bonds_and_charges": {"about": "An ion's neighbours are the counter-ions within 1.27 times the mean of its three shortest bonds.", "in_a_single_domain": {"Zn": {"ions_by_number_of_neighbours": {"4": 99}, "shortest_mean_longest_bond_Å": [1.933, 1.971, 2.039], "least_and_most_Bader_charge": [1.27, 1.29]}, "O": {"least_and_most_Bader_charge": [-1.37, -1.29]}, "Ca": {"ions_by_number_of_neighbours": {"4": 9}, "shortest_mean_longest_bond_Å": [2.17, 2.195, 2.221], "least_and_most_Bader_charge": [1.53, 1.54]}}, "within_2.9_Å_of_the_walls": {"Zn": {"ions_by_number_of_neighbours": {"4": 44}, "shortest_mean_longest_bond_Å": [1.917, 1.971, 2.133], "least_and_most_Bader_charge": [1.27, 1.3]}, "O": {"least_and_most_Bader_charge": [-1.34, -1.28]}, "Ca": {"ions_by_number_of_neighbours": {"4": 2, "5": 2}, "shortest_mean_longest_bond_Å": [2.161, 2.264, 2.762], "least_and_most_Bader_charge": [1.54, 1.55]}}}}, "gap_on_the_k-mesh,_which_misses_Γ,_in_a_single_domain_and_with_the_walls_eV": {"r²SCAN+rVV10": [2.14, 2.15], "HSE06": [3.38, 3.38]}, "structure_in_r²SCAN+rVV10": {"about": "The atoms within 2.9 Å of the plane where the domains were joined, in Å.", "cell": [[10.436, 0.0, 0.0], [0.0, 9.806, 0.0], [0.09, 1.646, 25.592]], "atoms": ["Zn -0.223 6.439 -1.955", "O 2.941 6.538 -1.954", "Zn -0.227 0.072 -1.945", "O 2.925 -0.039 -1.817", "Zn -0.270 3.289 -1.891", "O 2.993 3.312 -1.899", "Zn 4.946 6.542 -1.828", "O 8.262 6.327 -2.045", "Zn 4.943 -0.005 -1.789", "O 8.261 0.188 -2.036", "Zn 4.966 3.270 -1.894", "O 8.196 3.275 -1.974", "Zn 2.237 8.107 -1.041", "O 0.105 8.161 -0.988", "Zn 2.377 1.688 -1.034", "O 0.348 1.659 -1.004", "Zn 2.420 4.917 -0.969", "O 0.389 4.885 -0.968", "Ca 7.870 8.160 -0.934", "O 5.560 8.161 -0.910", "Zn 7.576 1.685 -1.054", "O 5.548 1.659 -0.943", "Zn 7.534 4.850 -1.056", "O 5.513 4.891 -0.943", "Zn 0.289 8.121 1.015", "O 2.267 7.966 0.883", "Zn 0.365 1.692 0.968", "O 2.367 1.815 0.906", "Zn 0.414 4.897 1.006", "O 2.431 4.897 0.993", "Zn 5.710 8.164 1.063", "O 7.710 8.170 1.275", "Zn 5.693 1.666 1.016", "O 7.726 1.652 0.918", "Zn 5.607 4.904 1.017", "O 7.636 4.879 0.909", "Ca 2.956 9.779 1.871", "O -0.100 9.829 1.942", "Zn 3.057 3.305 1.909", "O -0.216 3.289 1.926", "Zn 3.022 6.502 1.892", "O -0.214 6.489 1.965", "Zn 8.308 9.904 1.947", "O 5.160 9.831 1.902", "Zn 8.243 3.288 1.870", "O 5.040 3.268 1.930", "Zn 8.242 6.411 1.934", "O 4.995 6.542 1.899"]}, "run_times": ["r²SCAN+rVV10 relaxation of the unit cell in our DFT code, with starts or steps proposed by the learned potential PET-MAD, and its Berry phases (4 atoms): 22 s on 8 vCPUs (AMD EPYC).", "r²SCAN+rVV10 relaxations and elastic bands of a clean wall in our DFT code, with starts or steps proposed by the learned potential PET-MAD (36 atoms): 310 s on 8 vCPUs (AMD EPYC).", "r²SCAN+rVV10 single points in our DFT code, with a search for lower electronic states (36 atoms): 49 s on 8 vCPUs (AMD EPYC).", "r²SCAN+rVV10 relaxations of the alloy's two single domains, in our DFT code, with starts or steps proposed by the learned potential PET-MAD (216 atoms): 435 s on 16 vCPUs (Intel Xeon).", "r²SCAN+rVV10 relaxations of the alloy with the wall at one place, in our DFT code, with starts or steps proposed by the learned potential PET-MAD, 5 runs (216 atoms): 217 to 442 s each on 16 vCPUs (AMD EPYC, AMD EPYC 9755, Intel Xeon).", "r²SCAN+rVV10 elastic bands of one step of the wall, in our DFT code, with starts or steps proposed by the learned potential PET-MAD, 3 runs (216 atoms): 1,817 to 2,619 s each on 16 vCPUs (AMD EPYC, Intel Xeon).", "r²SCAN+rVV10 single points in our DFT code, with a search for lower electronic states (216 atoms): 571 s on 16 vCPUs (AMD EPYC).", "r²SCAN relaxation of the unit cell in our DFT code, with starts or steps proposed by the learned potential PET-MAD, and its Berry phases (4 atoms): 23 s on 8 vCPUs (AMD EPYC).", "r²SCAN single points in our DFT code, with a search for lower electronic states (216 atoms): 1,507 s on 16 vCPUs (Intel Xeon).", "PBEsol relaxation of the unit cell in our DFT code, with starts or steps proposed by the learned potential PET-MAD, and its Berry phases (4 atoms): 19 s on 8 vCPUs (AMD EPYC).", "PBEsol single points in our DFT code, with a search for lower electronic states (216 atoms): 639 s on 16 vCPUs (Intel Xeon).", "LDA relaxation of the unit cell in our DFT code, with starts or steps proposed by the learned potential PET-MAD, and its Berry phases (4 atoms): 22 s on 8 vCPUs (AMD EPYC).", "LDA single points in our DFT code, with a search for lower electronic states (216 atoms): 845 s on 16 vCPUs (Intel Xeon).", "HSE06 relaxation of the unit cell in our DFT code, with starts or steps proposed by the learned potential PET-MAD (4 atoms): 25 s on 8 vCPUs (AMD EPYC).", "HSE06 single points in our DFT code, with a search for lower electronic states (216 atoms): 250 s on one H100."]}